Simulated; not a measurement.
{"formula": "Sr2Cu2HfS5", "space_group": "C2/m", "property": "surface energy and band edges", "of": {"face": "(3 1 -1)", "termination": "Cu, with SrS at 0.59 Å beneath it as cut"}, "method": {"name": "r²SCAN on a slab, with HSE06 for the band edges that are marked so", "program": "dft", "known_error": "In our tests on ten faces, ionisation energies were on average 0.4 eV off in HSE06 and 0.8 in r²SCAN, and up to 1.1 and 1.7 too low (MgO), and seven faces' affinities 0.3 and 0.4 eV off on average, and up to 0.9 and 1.2; the surface energy is untested."}, "notes": ["The cut breaks 8.4 Sr–S (2.93 to 3.27 Å), 2.8 Cu–S (2.30 Å) and 2.8 Hf–S (2.62 Å) bonds per nm², besides 2.8 Cu–Hf (3.12 Å) contacts, for the two new faces together.", "The slab is bare and stoichiometric. A learned potential (PET-OMat) chose its cut and starting positions, from which r²SCAN relaxed it, with its middle held. A reconstruction may have been missed.", "The values leave out spin–orbit coupling.", "The remaining notes are on the crystal's structure and ground state.", "r²SCAN puts Cu's and Ag's filled d levels too high, so such a compound's gap is typically 0.6 to 1.1 eV too narrow, and can close."], "values": {"surface_energy_J_per_m2": 0.46, "ionisation_energy_eV": 3.91, "electron_affinity_eV": 3.51, "ionisation_energy_hse06_eV": 4.46, "electron_affinity_hse06_eV": 3.4, "gap_at_face_eV": 0.4, "tensile_surface_stress_averaged_over_directions_N_per_m": 0.7, "outer_atoms_move_out_from_slab_middle_A": {"Cu": -0.58}}, "structure": {"cell": {"a": 13.05, "b": 3.863, "c": 9.147, "beta": 116.62}, "sites": [["Sr", "4i", 0.1737, 0, 0.7039], ["Cu", "4i", 0.4434, 0, 0.7055], ["Hf", "2a", 0, 0, 0], ["S", "2d", 0, 0.5, 0.5], ["S", "4i", 0.1532, 0, 0.2974], ["S", "4i", 0.3863, 0, 0.0558]], "relaxed_in": "r²SCAN", "starting_structure": "a calculated one, made by putting other elements into a structure from the Materials Project or the Crystallography Open Database and relaxing it with the learned potential PET-OMat", "slab": {"atoms": 60, "thickness_A": 17.3, "surface_cell": {"a": 8.73, "b": 8.75, "gamma": 110.7}}}, "ground_state": {"method": "r²SCAN", "program": "dft", "energy_above_hull_meV_per_atom": 0, "magnetic_order": "none"}, "run_times": {"this_property": ["The learned potential PET-OMat, first guess at the structure, which DFT may not use (10 atoms): 20 s on 4 vCPUs (Intel Xeon).", "The learned potential PET-OMat, screening and relaxations of candidate slabs, 3 runs (at most 128 atoms): from 43 s (1 face) to 5.6 min (15 faces) on 16 vCPUs, summing to 7.9 min.", "r²SCAN relaxation in a fixed cell (30 atoms, 12 k-points, cell with vacuum, 5 steps): 4 s on one H100 GPU.", "r²SCAN relaxation in a fixed cell, 5 runs (cell with vacuum): from 22 s (40 atoms, 9 k-points, 4 steps) to 57 s (60 atoms, 9 k-points, 5 steps) on 16 vCPUs (AMD EPYC), summing to 3.7 min.", "r²SCAN single point, 9 runs: from 16 s (20 atoms, 96 k-points) to 59 s (60 atoms, 16 k-points, cell with vacuum) on 16 vCPUs (AMD EPYC), summing to 5.0 min.", "r²SCAN single point, 3 runs: from 19 s (10 atoms, 192 k-points) to 53 s (30 atoms, 10 k-points, cell with vacuum) on 4 vCPUs, summing to 1.7 min.", "r²SCAN single point with band energies, 3 runs (cell with vacuum): from 68 s (50 atoms, 24 k-points, bands at 21 k-points) to 1.8 min (60 atoms, 16 k-points, bands at 20 k-points) on 16 vCPUs (AMD EPYC), summing to 4.8 min.", "r²SCAN single point with band energies, 2 runs (10 atoms, bands at 1 k-point): 12 s (81 k-points) and 15 s (108 k-points) on 4 vCPUs (AMD EPYC).", "HSE06 single point with band energies (10 atoms, 81 k-points, bands at 4 k-points): 27 s on 16 vCPUs (AMD EPYC).", "HSE06 single point, 3 runs (cell with vacuum): from 72 s (40 atoms, 4 k-points) to 3.0 min (40 atoms, 6 k-points) on 16 vCPUs (AMD EPYC), summing to 5.8 min.", "Together these used 7.5 vCPU-hours and 4 s of an H100.", "These runs were for 3 cuts of its faces together."]}}